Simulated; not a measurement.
{"formula": "Zr5Ge2As2", "space_group": "Cmce", "property": "plasma frequency and Fermi velocity", "method": {"name": "r²SCAN", "program": "The DFT code and BoltzTraP2 26.3.1", "known_error": "In our tests on 28 metals, its plasma frequencies missed the measured ones by 13% in the median and were mostly too high, most of all in the magnets Fe and FeSn, at 1.7 and 2.6 times the measured."}, "notes": ["BoltzTraP2 interpolated the bands from 1872 irreducible k-points. The sums over the Fermi surface are at 300 K, without spin–orbit coupling. The plasma frequency is Drude's, unscreened. All electrons are taken to have one mean free path λ, which isn't calculated. Correlations that make electrons heavier are left out."], "structure": {"cell": {"a": 13.665, "b": 7.2, "c": 7.145}, "sites": [["Zr", "4a", 0, 0, 0], ["Zr", "16g", 0.1371, 0.1642, 0.3357], ["Ge", "8f", 0, 0.1313, 0.6305], ["As", "8d", 0.2013, 0, 0]], "relaxed_in": "r²SCAN", "starting_structure": "a calculated one from the Alexandria database"}, "values": {"plasma_frequency_eV": 2.06, "rms_fermi_velocity_1e5_m_per_s": 3.36, "resistivity_times_mean_free_path_1e-16_ohm_m2": 41.5, "lowest_plasma_frequency_eV": 1.78, "highest_plasma_frequency_eV": 2.26, "resistivity_times_mean_free_path_along_best_axis_1e-16_ohm_m2": 36.7, "resistivity_times_mean_free_path_along_worst_axis_1e-16_ohm_m2": 53.3}, "ground_state": {"method": "r²SCAN", "program": "dft", "energy_above_hull_meV_per_atom": 0, "magnetic_order": "none"}, "notes_on_the_results": {"notes": ["The plasma frequency is 2.26 eV along a, 2.11 along b and 1.78 along c, with a root mean square of 2.06. On their own k-mesh, these sums have 0.28 states per eV and atom at the Fermi level.", "The resistivity times λ is 36.7 × 10⁻¹⁶ Ω m² along a, 38.2 along b and 53.3 along c, with a harmonic mean of 41.5."]}, "run_times": {"this_property": ["r²SCAN single point with band energies, 10 runs (18 atoms, 128 k-points): from 16 s (bands at 51 k-points) to 84 s (bands at 936 k-points) on 16 vCPUs (AMD EPYC), summing to 9.7 min.", "BoltzTraP2, band interpolation and Boltzmann transport, 5 runs (18 atoms): from 2 s (9 bands, 51 irreducible k-points) to 23 s (11 bands, 1,872 irreducible k-points) on 4 vCPUs (AMD EPYC), summing to 37 s.", "Together these used 2.6 vCPU-hours."]}}